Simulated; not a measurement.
{"reaction": "SiH3(NiPr2) + HF → SiH2F(NiPr2) + H2", "what": "Exchange of H in (diisopropylamino)silane (DIPAS) with HF, in the gas", "ligands": {"NiPr2": "diisopropylamido"}, "about": "Each species is calculated as one uncharged molecule in vacuum, in its lowest form found, whatever its form in a real solid, liquid or vapour. Molecules are chosen to fill series, and some have never been made.", "series": ["Exchange of H in SiH3Z with HF, in the gas", "Exchange of H in SiH3(NiPr2) with a co-reactant, in the gas"], "method": {"program": "The DFT code, in Gaussian basis sets, with all electrons and scalar relativity (X2C).", "structures": "Shapes, conformers and spins were searched with the learned potential OrbMol-v2. The lowest few of each spin were then relaxed in PBE0-D3(BJ), which also gave the harmonic vibrations. That used x2c-TZVPPall on C and H, and the energies' basis on other atoms.", "energies": "Single points on those structures, each with a search for lower electronic states, in x2c-TZVPPall (quadruple zeta from K on) with added diffuse functions, and with no counterpoise correction. Open shells are unrestricted, and so is a singlet where that lowers it. Each species has the spin that is lowest in ωB97M-V, which is the main method. ωB97M(2) is a double hybrid.", "CCSD(T)": "On restricted Hartree–Fock orbitals, in x2c-TZVPPall, plus MP2's change on going to x2c-QZVPPall with added diffuse functions. Hf to Hg instead have cc-pwCVTZ-PP and cc-pwCVQZ-PP, with core potentials. The valence is correlated, with any shells just under it, and the rest is frozen. It isn't extrapolated to a complete basis.", "thermal_terms": "An ideal gas at 1 bar, of rigid rotors with PBE0-D3(BJ)'s unscaled harmonic vibrations. The entropy of modes under about 100 cm⁻¹ is damped by Grimme's formula. Only one conformer counts, so entropies and free energies of floppy molecules are rough. All the methods share these terms, and the spin–orbit shift.", "charges_and_bond_orders": "Intrinsic charges and spin populations come from the DFT code's own form of intrinsic atomic orbitals, and bond orders are Wiberg–Mayer indices in similar orbitals.", "spin_orbit_coupling": "Only degenerate radicals' first-order lowering is counted, from their PBE0 orbitals, or for a free atom from the DFT code's built-in PBE atom."}, "check_against_measurements": "On 30 measured exchange enthalpies (nearly all the mean, per ligand, of replacing all of a centre's halides, methyls or hydrides with HF or water), ωB97M-V is off by a mean of 5 kJ/mol (11%), and passes the marks that were set beforehand. Its changes between like molecules are 19% off, and 58 of the 58 clear ones have the right sign. The other methods' mean errors are PBE0-D3(BJ) 15% on 32, r²SCAN-D4 10% on 32, ωB97M(2) 9.7%, CCSD(T) 7.6%. Cases that the two ωB97M functionals were probably fitted to don't count for those.", "check_of_the_search": "Of 139 random reactions that were searched again, with 2.5 times the effort and other random starts, 0 of 263 species and 2 of 32 saddles came out over 4 kJ/mol lower. The largest fall in a barrier was 41 kJ/mol (13%). The reaction enthalpies moved by a mean of 0.1 kJ/mol (0.04%). That leaves out 1 whose repeat hadn't ended.", "products_less_reactants": {"enthalpy_at_298_K_kJ_per_mol": {"ωB97M-V": -145.6, "PBE0-D3(BJ)": -135.0, "r²SCAN-D4": -150.3, "ωB97M(2)": -144.6, "CCSD(T)": -146.0}, "agreement": "The 5 values agree on its sign. They span 15 kJ/mol, or 11% of ωB97M-V's.", "its_parts_kJ_per_mol": {"ωB97M-V electronic energy": -137.7, "spin–orbit shift": 0.0, "PBE0-D3(BJ) zero-point energy": -9.2, "heating to 298 K": 1.4}, "PBE0-D3(BJ)_entropy_at_298_K_J_per_mol_K": -31, "ωB97M-V_Gibbs_energy_at_1_bar_kJ_per_mol": {"298 K": -136, "500 K": -130, "700 K": -124}, "D3(BJ)_dispersion's_part_of_PBE0's_value_kJ_per_mol": -0.8}, "barrier": {"path": "One step, in the reactant's spin, in which one molecule of the co-reactant binds to the centre, and passes a hydrogen to the leaving ligand's donor atom. No other mechanism was searched, and one may be faster. Any complex of the two reactants isn't calculated here. Where a Lewis acid meets a base such as NH3 or H2O, the barrier from their complex can be higher by 100 kJ/mol or more.", "search": "It's the lowest found in 40 tries with the learned potential OrbMol-v2, refined in PBE0-D3(BJ). Only the potential's own saddle, which lies close by, was followed downhill to both sides.", "check_against_measurements": "This kind of step is unchecked, as the check had no such case. A check on 9 measured activation energies (of β-hydride elimination from alkyls of B, Al and Ga, and of the decay of SiH4, Si2H6 and GeH4) missed its marks, as only 5 gave a saddle in PBE0. With ωB97M-V added for such saddles, 9 of the same cases give one, and ωB97M-V is off by a mean of 10 kJ/mol (6.3%), and most on Si2H6, whose saddle lies under its products. Its changes between like molecules are 83% off, and too few are clear for a verdict.", "from_the_separate_reactants_to_the_saddle_without_tunnelling": {"enthalpy_at_298_K_kJ_per_mol": {"ωB97M-V": 98.2, "PBE0-D3(BJ)": 94.3, "r²SCAN-D4": 81.1, "ωB97M(2)": 105.0, "CCSD(T)": 110.4}, "agreement": "The 5 values agree on its sign. They span 29 kJ/mol, or 30% of ωB97M-V's.", "its_parts_kJ_per_mol": {"ωB97M-V electronic energy": 102.3, "spin–orbit shift": 0.0, "PBE0-D3(BJ) zero-point energy": 1.7, "heating to 298 K": -5.8}, "PBE0-D3(BJ)_entropy_at_298_K_J_per_mol_K": -153, "ωB97M-V_Gibbs_energy_at_1_bar_kJ_per_mol": {"298 K": 144, "500 K": 175, "700 K": 207}, "D3(BJ)_dispersion's_part_of_PBE0's_value_kJ_per_mol": -5.8}, "saddle_in_PBE0-D3(BJ)": {"imaginary_wavenumber_cm⁻¹": 1030, "breaking": [{"bond": "F–H", "length_Å": 1.212, "order": 0.29}, {"bond": "Si–H", "length_Å": 1.726, "order": 0.37}], "forming": [{"bond": "H–H", "length_Å": 0.957, "order": 0.43}, {"bond": "Si–F", "length_Å": 2.019, "order": 0.24}], "moving_hydrogen's_intrinsic_charge_e": 0.29, "centre's_intrinsic_charge_e": 1.0, "atoms_Å": "Si 0.000 0.000 0.000; H -0.376 -1.340 0.532; H -0.990 0.312 -1.047; H -0.562 0.549 1.537; C 2.077 -2.629 -0.531; C 2.447 -1.300 0.113; C 2.429 -1.384 1.632; N 1.638 -0.182 -0.392; C 2.346 0.826 -1.189; C 3.383 1.585 -0.373; C 2.946 0.226 -2.454; H 1.067 -2.931 -0.250; H 2.120 -2.556 -1.618; H 2.765 -3.415 -0.211; H 3.476 -1.077 -0.178; H 1.429 -1.624 2.001; H 2.741 -0.437 2.074; H 3.105 -2.167 1.982; H 1.592 1.550 -1.501; H 4.179 0.927 -0.017; H 2.912 2.060 0.487; H 3.850 2.362 -0.982; H 2.178 -0.274 -3.046; H 3.393 1.012 -3.065; H 3.731 -0.499 -2.230; F 0.168 2.001 0.214; H -0.305 1.381 1.142"}}, "rates": {"method": "Transition-state theory for this one path, with no tunnelling or recrossing, for a free precursor molecule in 100 Pa of the co-reactant. It's capped where the step or its reverse would outrun the collisions of hard spheres 5 Å across. Where the two bind by over about 90 kJ/mol, most of the precursor can be held as their complex, and reacts more slowly than this. It's the forward rate alone, in the high-pressure limit, so a small molecule at a reactor's pressure can be far slower, and a surface far faster. The rates aren't checked against measurements, and an error of 10 kJ/mol changes one 8-fold at 300 °C. The methods share their entropies, whose error can be tenfold too, and isn't in the spread.", "200 °C": {"log10_of_the_rate_per_s": {"ωB97M-V": -8.9, "PBE0-D3(BJ)": -8.5, "r²SCAN-D4": -7.0, "ωB97M(2)": -9.6, "CCSD(T)": -10.2}, "spread_across_methods_in_powers_of_ten": 3.2, "in_ωB97M-V": {"set_by": "the saddle", "ΔH_kJ_per_mol": 97, "log10_of_the_prefactor_of_exp(−ΔH/RT)_per_s": 1.8}}, "300 °C": {"log10_of_the_rate_per_s": {"ωB97M-V": -7.0, "PBE0-D3(BJ)": -6.6, "r²SCAN-D4": -5.4, "ωB97M(2)": -7.6, "CCSD(T)": -8.1}, "spread_across_methods_in_powers_of_ten": 2.7, "in_ωB97M-V": {"set_by": "the saddle", "ΔH_kJ_per_mol": 97, "log10_of_the_prefactor_of_exp(−ΔH/RT)_per_s": 1.9}}, "400 °C": {"log10_of_the_rate_per_s": {"ωB97M-V": -5.6, "PBE0-D3(BJ)": -5.3, "r²SCAN-D4": -4.2, "ωB97M(2)": -6.1, "CCSD(T)": -6.5}, "spread_across_methods_in_powers_of_ten": 2.3, "in_ωB97M-V": {"set_by": "the saddle", "ΔH_kJ_per_mol": 97, "log10_of_the_prefactor_of_exp(−ΔH/RT)_per_s": 1.9}}}, "species": [{"species": "SiH3(NiPr2)", "name": "(diisopropylamino)silane (DIPAS)", "formula": "C6H17NSi", "spin": "singlet", "starts_relaxed": {"by the learned potential": 32, "by DFT, until clearly higher": 2}, "in_PBE0-D3(BJ)": {"bonds_to_the_centre": [{"ligand": "H", "count": 2, "distances_Å": {"Si–H": 1.496}, "bond_order": 0.89, "relaxed_force_constant_N_per_m": 265, "ligand's_intrinsic_charge_e": -0.17}, {"ligand": "H", "count": 1, "distances_Å": {"Si–H": 1.486}, "bond_order": 0.94, "relaxed_force_constant_N_per_m": 278, "ligand's_intrinsic_charge_e": -0.14}, {"ligand": "NiPr2", "count": 1, "distances_Å": {"Si–N": 1.716}, "bond_order": 0.9, "relaxed_force_constant_N_per_m": 426, "ligand's_intrinsic_charge_e": -0.32}], "angles_degrees": {"H–Si–H": [107, 110], "H–Si–N": [108, 110, 115]}, "centre's_charge_e": {"intrinsic": 0.76, "Bader": 2.83}, "dipole_moment_D": 1.33, "highest_filled_level_eV": -6.21, "orbital_gap_eV": 5.99, "zero_point_energy_kJ_per_mol": 578.1, "entropy_at_298_K_J_per_mol_K": 434, "strongest_harmonic_infrared_bands_[cm⁻¹,km/mol]": [[972, 317], [1230, 185], [2152, 162], [2212, 210], [3123, 121]], "atoms_Å": "Si 0.000 0.000 0.000; H -0.623 -0.753 -1.132; H -0.456 1.410 -0.116; H -0.522 -0.604 1.254; C 2.022 -2.450 0.232; C 2.494 -1.065 0.655; C 2.511 -0.926 2.171; N 1.716 0.002 0.026; C 2.427 0.915 -0.865; C 3.494 1.716 -0.129; C 2.999 0.220 -2.096; H 0.997 -2.633 0.566; H 2.048 -2.557 -0.853; H 2.651 -3.228 0.672; H 3.524 -0.954 0.304; H 1.504 -1.030 2.580; H 2.892 0.053 2.463; H 3.140 -1.694 2.628; H 1.678 1.633 -1.218; H 4.287 1.069 0.253; H 3.057 2.252 0.714; H 3.959 2.442 -0.800; H 2.214 -0.308 -2.641; H 3.460 0.944 -2.771; H 3.768 -0.507 -1.821"}}, {"species": "HF", "name": "hydrogen fluoride", "formula": "HF", "smiles": "F", "spin": "singlet"}, {"species": "SiH2F(NiPr2)", "name": "(diisopropylamino)fluorosilane", "formula": "C6H16FNSi", "spin": "singlet", "starts_relaxed": {"by the learned potential": 32, "by DFT, until clearly higher": 3}, "in_PBE0-D3(BJ)": {"bonds_to_the_centre": [{"ligand": "H", "count": 2, "distances_Å": {"Si–H": 1.479}, "bond_order": 0.91, "relaxed_force_constant_N_per_m": 289, "ligand's_intrinsic_charge_e": -0.16}, {"ligand": "F", "count": 1, "distances_Å": {"Si–F": 1.61}, "bond_order": 0.61, "relaxed_force_constant_N_per_m": 475, "ligand's_intrinsic_charge_e": -0.58}, {"ligand": "NiPr2", "count": 1, "distances_Å": {"Si–N": 1.696}, "bond_order": 0.95, "relaxed_force_constant_N_per_m": 472, "ligand's_intrinsic_charge_e": -0.3}], "angles_degrees": {"F–Si–H": [105], "F–Si–N": [114], "H–Si–H": [113], "H–Si–N": [108, 110]}, "centre's_charge_e": {"intrinsic": 1.2, "Bader": 3.0}, "dipole_moment_D": 2.27, "highest_filled_level_eV": -6.71, "orbital_gap_eV": 6.48, "zero_point_energy_kJ_per_mol": 567.4, "entropy_at_298_K_J_per_mol_K": 447, "strongest_harmonic_infrared_bands_[cm⁻¹,km/mol]": [[923, 149], [946, 139], [1224, 132], [2247, 209], [3124, 102]], "atoms_Å": "Si 0.000 0.000 0.000; H 0.450 -1.361 -0.365; H -1.208 0.436 -0.734; F 1.176 0.980 -0.499; C -0.926 2.428 1.836; C -1.185 1.003 2.307; C -2.645 0.614 2.119; N -0.280 0.040 1.672; C 0.570 -0.760 2.555; C 1.581 0.089 3.317; C -0.243 -1.642 3.492; H -1.567 3.134 2.368; H -1.138 2.533 0.768; H 0.115 2.709 2.000; H -0.971 0.974 3.379; H -2.826 -0.397 2.487; H -2.918 0.643 1.062; H -3.303 1.301 2.656; H 1.139 -1.428 1.898; H 2.242 -0.544 3.912; H 2.190 0.675 2.627; H 1.086 0.781 4.004; H 0.418 -2.277 4.085; H -0.921 -2.282 2.926; H -0.837 -1.047 4.189"}}, {"species": "H2", "name": "hydrogen", "formula": "H2", "smiles": "[H][H]", "spin": "singlet"}], "run_times": ["search over shapes, conformers and spins, with the learned potential OrbMol-v2, 4 runs (2 to 25 atoms): 10 to 113 s each on 4 vCPUs (AMD EPYC).", "PBE0-D3(BJ) relaxations and vibrations, in the DFT code, 2 runs (25 atoms): 75 to 142 s each on 8 vCPUs (AMD EPYC).", "single points in four functionals, with PBE0's charges and bond orders, in the DFT code, 3 runs (25 to 27 atoms): 86 to 120 s each on 8 vCPUs (AMD EPYC).", "PBE0-D3(BJ) relaxations and vibrations, in the DFT code, 2 runs (2 atoms): 3 to 4 s each on 4 vCPUs (AMD EPYC).", "single points in four functionals, with PBE0's charges and bond orders, in the DFT code, 2 runs (2 atoms): 9 to 10 s each on 4 vCPUs (AMD EPYC).", "CCSD(T) in a triple-zeta basis, and MP2 in a quadruple-zeta one, in the DFT code, 2 runs (25 atoms): 213 to 329 s each on 32 vCPUs (AMD EPYC).", "CCSD(T) in a triple-zeta basis, and MP2 in a quadruple-zeta one, in the DFT code, 2 runs (2 atoms): 3 s each on 4 vCPUs (AMD EPYC).", "search for the saddle point, with the learned potential OrbMol-v2 (27 atoms): 800 s on 4 vCPUs (AMD EPYC).", "PBE0-D3(BJ) saddle search and vibrations, in the DFT code (27 atoms): 122 s on 8 vCPUs (AMD EPYC).", "CCSD(T) in a triple-zeta basis, and MP2 in a quadruple-zeta one, in the DFT code (27 atoms): 25 s on one H100."]}